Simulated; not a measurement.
{"material": "amorphous SiO₂/largely crystalline HfO₂ with an oxide layer of 50% Hg and 50% Ta", "family": "dipole layers between amorphous silica and largely crystalline hafnia", "design": {"dopant": "Hg", "codopant": "Ta", "share": 50}, "added_cations_1e14_per_cm2": {"Hg": 3.63, "Ta": 3.63}, "method": "Learned potentials made this structure. NEP89 quenched the two films, and PET-MAD relaxed them, and then, with every mass set to 25 u, melted the middle of the stack at 5000 K, held it at 3200 K for 4.5 ps, cooled it to 1400 K in 9 ps and then to 100 K, and relaxed it. r²SCAN at 500 eV (PAW, Γ point, dipole correction) then relaxed it for up to 12 steps, towards 0.12 eV/Å. Atoms tagged 0 stayed where the potentials put them, and those tagged 2 moved as one body. The undoped stacks' and crystalline oxides' values were calculated beforehand in the DFT code, with the same PAW files. A threshold shift is the vacuum step of a blank, which is the same stack with a layer of HfO₂, less this stack's.", "check_against_measurements": "This method missed its check: for six elements, differences between mean shifts were 0.32 V off, where 0.25 was allowed and predicting no change gives 0.44. That supports a large change's direction, and not its size. The other quantities are unchecked. No measured shift was compared for Hg.", "limits": "There is no silicon channel, gate metal or fixed charge, and the layer was put at the interface by hand. The potentials have no explicit long-range electrostatics. PET-MAD's energies favour large dipoles more than r²SCAN's do, so it probably exaggerates differences between layers. The slab's free faces can set its gap. The melt's height is fixed by an assumed volume for each oxide, which the added thickness mostly repeats.", "note": "This is one small glass. Its step scatters from glass to glass by 0.6 to 1.2 V, depending on the layer, so only the mean of many is a prediction. A state's shares are as the DFT code divides it among the atoms, and another division would give other shares.", "zero_of_the_shifts": "The blank only adds HfO₂ to HfO₂, which should shift nothing, yet its vacuum step lies 0.26 ± 0.05 V from that of the stack with no layer, for an unknown cause. So the zero of these shifts is unsure by about that much, and those from the blank were mostly more negative than the measured ones.", "left_out_of_the_mean_because": "the gap was under 0.2 eV", "r2SCAN": {"vacuum_step_hafnia_less_silica_eV": -0.552, "slab_gap_eV": 0.071, "highest_filled_state_shares": {"Si": 0.0, "O": 0.95, "Hf": 0.04, "Hg": 0.0, "Ta": 0.01}, "lowest_empty_state_shares": {"Si": 0.02, "O": 0.43, "Hf": 0.0, "Hg": 0.54, "Ta": 0.0}, "threshold_shift_V": -1.231, "largest_force_left_eV_per_angstrom": 1.212, "dopants": {"Hg": {"effective_coordination_number": 1.98, "oxygen_bond_angstrom": 2.059, "share_of_its_oxygens_on_Si": 0.78, "share_of_its_oxygens_on_Hf": 0.22}, "Ta": {"effective_coordination_number": 4.74, "oxygen_bond_angstrom": 1.918, "share_of_its_oxygens_on_Si": 0.22, "share_of_its_oxygens_on_Hf": 0.78}}, "Si_O_Si_bridges": 41, "oxygens_on_one_Si": 16, "O_O_bonds": 0}, "structure_from_the_learned_potentials": {"cell_angstrom": [10.5, 10.5, 30.0], "elements": "Si Si Si O O Si O Si O O O O O Si O Si O Si O O O Si O O Si O O O O O Si Si Si O Si Si O Si O O O O Si O Si O O O O O Si Si O O O Si Si O O O Si O O Si O O O O O O O O O O Hf O Hf Hf Hf O O Hf O O O O O O Hf Hf O Hf Hf O O Hf Hf O O Hf Hf Hf O O O Hf O Hf O Hf Hf O O O O O Hf O O Hf O O O O O O O O O O Hf O O O O O Hf O O Hf O O O Hf O O O O Hg O Hg Ta Hg O O O O O Ta Hg O Ta O Ta O O", "tags": "0111111110000101010111011111001000110011111001111100000000010000100101112111222211211221122121221212212121112212111211221111212112112221212222211111111111111111111111", "positions_angstrom": [[6.223, 4.49, 6.764], [6.224, 4.369, 9.852], [8.397, 2.497, 10.574], [4.581, 0.313, 16.62], [8.766, 7.42, 13.27], [1.029, 5.809, 10.923], [0.97, 4.95, 9.554], [3.658, 0.053, 15.324], [1.141, 5.025, 12.329], [4.187, 0.811, 6.114], [7.568, 8.087, 6.216], [6.368, 3.982, 8.292], [7.666, 4.291, 6.016], [5.014, 8.063, 15.037], [9.73, 7.758, 7.697], [3.01, 2.837, 15.299], [4.166, 2.169, 8.308], [8.625, 0.072, 12.259], [9.373, 4.705, 7.951], [8.921, 1.675, 11.846], [7.225, 4.308, 14.575], [1.902, 9.744, 17.461], [4.89, 8.663, 6.569], [0.355, 0.043, 17.589], [7.337, 8.182, 12.99], [7.011, 5.768, 10.086], [7.104, 7.972, 11.406], [7.394, 0.02, 11.048], [3.679, 10.112, 8.407], [10.27, 10.38, 7.424], [7.521, 0.198, 9.452], [9.988, 9.17, 8.438], [6.169, 7.696, 7.024], [6.127, 0.39, 8.589], [6.409, 7.266, 10.143], [3.989, 5.984, 11.023], [9.416, 6.224, 5.667], [9.2, 7.764, 6.162], [9.577, 3.546, 10.283], [2.504, 6.474, 10.694], [3.782, 6.969, 15.159], [0.954, 7.57, 13.316], [10.135, 7.853, 12.41], [8.571, 9.499, 9.115], [10.389, 3.931, 8.963], [4.854, 7.247, 10.565], [8.31, 1.609, 9.217], [6.963, 3.265, 10.78], [10.351, 6.931, 11.059], [4.341, 9.414, 14.401], [9.216, 4.729, 6.321], [3.746, 9.859, 6.787], [6.428, 7.874, 8.648], [5.076, 3.48, 6.159], [2.205, 9.547, 6.247], [0.645, 10.102, 6.091], [0.906, 2.618, 6.422], [0.977, 9.071, 9.058], [0.717, 1.18, 5.619], [4.676, 4.644, 10.358], [3.995, 2.358, 6.688], [5.842, 6.102, 6.726], [2.51, 2.918, 6.296], [4.596, 0.791, 9.07], [4.442, 0.903, 10.632], [0.59, 2.769, 8.042], [10.373, 3.712, 5.745], [9.737, 9.36, 11.856], [10.183, 8.895, 5.396], [7.483, 9.764, 13.351], [2.762, 4.011, 14.259], [1.753, 2.353, 16.155], [9.753, 4.63, 22.782], [1.515, 5.971, 15.754], [0.133, 2.166, 17.248], [4.308, 3.118, 16.204], [1.004, 0.495, 23.075], [6.253, 8.403, 24.172], [2.749, 3.157, 24.174], [6.253, 9.877, 22.783], [8.01, 6.318, 21.004], [9.834, 1.703, 20.427], [6.253, 1.905, 22.589], [1.069, 0.765, 20.998], [4.483, 5.787, 20.827], [4.501, 1.86, 24.547], [1.003, 1.865, 24.547], [4.482, 0.742, 20.948], [6.237, 1.52, 20.299], [9.753, 3.159, 24.174], [2.754, 9.88, 22.788], [9.878, 7.162, 20.465], [6.25, 3.155, 24.174], [0.989, 8.277, 17.283], [1.003, 7.113, 24.548], [9.756, 8.408, 24.176], [5.155, 9.303, 18.164], [2.753, 1.907, 22.589], [4.009, 5.499, 17.593], [4.503, 0.493, 23.074], [4.501, 5.742, 23.067], [5.756, 2.056, 17.009], [6.256, 7.153, 22.585], [3.254, 8.488, 17.522], [7.999, 1.86, 24.545], [2.141, 5.921, 13.82], [1.001, 5.812, 20.991], [2.767, 1.592, 20.047], [8.004, 7.11, 24.541], [1.002, 5.746, 23.071], [6.178, 7.116, 20.369], [0.999, 4.307, 24.601], [0.994, 2.315, 19.148], [6.703, 3.459, 20.308], [6.242, 0.581, 18.494], [4.501, 4.301, 24.595], [8.074, 4.248, 19.084], [1.926, 6.227, 18.777], [9.759, 1.909, 22.591], [2.754, 8.406, 24.174], [5.699, 8.302, 16.472], [9.869, 3.711, 20.438], [6.676, 8.508, 19.133], [9.669, 5.746, 19.081], [8.001, 4.303, 24.597], [2.735, 3.839, 19.853], [9.755, 9.88, 22.787], [9.27, 8.625, 19.205], [8.046, 0.772, 20.934], [6.252, 4.627, 22.782], [2.628, 7.288, 20.468], [9.221, 2.183, 15.861], [4.504, 7.108, 24.541], [2.752, 7.157, 22.587], [9.764, 7.159, 22.588], [2.722, 0.123, 18.642], [8.002, 5.742, 23.07], [1.07, 8.371, 20.531], [2.75, 4.629, 22.786], [8.003, 0.492, 23.074], [4.505, 9.55, 24.599], [8.002, 9.552, 24.6], [1.005, 9.555, 24.604], [4.755, 4.479, 19.166], [6.6, 1.47, 15.254], [0.341, 4.16, 17.615], [6.837, 3.615, 17.617], [8.458, 9.956, 16.478], [5.558, 4.899, 13.697], [8.905, 2.253, 18.662], [1.661, 10.334, 10.469], [9.608, 8.747, 17.42], [2.825, 1.191, 12.254], [4.633, 2.459, 18.99], [4.312, 8.246, 19.907], [3.976, 5.765, 12.656], [8.987, 7.228, 16.631], [6.158, 7.563, 13.945], [8.308, 0.766, 15.153], [8.106, 5.764, 15.598], [2.212, 10.132, 15.887], [0.878, 4.446, 19.377], [3.475, 1.436, 14.424], [2.668, 6.683, 17.012], [9.452, 0.473, 13.735], [6.431, 5.69, 19.007]]}, "structure_after_r2SCAN": {"cell_angstrom": [10.5, 10.5, 30.0], "elements": "Si Si Si O O Si O Si O O O O O Si O Si O Si O O O Si O O Si O O O O O Si Si Si O Si Si O Si O O O O Si O Si O O O O O Si Si O O O Si Si O O O Si O O Si O O O O O O O O O O Hf O Hf Hf Hf O O Hf O O O O O O Hf Hf O Hf Hf O O Hf Hf O O Hf Hf Hf O O O Hf O Hf O Hf Hf O O O O O Hf O O Hf O O O O O O O O O O Hf O O O O O Hf O O Hf O O O Hf O O O O Hg O Hg Ta Hg O O O O O Ta Hg O Ta O Ta O O", "tags": "0111111110000101010111011111001000110011111001111100000000010000100101112111222211211221122121221212212121112212111211221111212112112221212222211111111111111111111111", "positions_angstrom": [[6.223, 4.49, 6.764], [6.188, 4.374, 9.838], [8.379, 2.518, 10.538], [4.267, 0.144, 16.6], [8.736, 7.438, 13.264], [0.967, 5.853, 10.892], [0.969, 4.965, 9.545], [3.377, -0.171, 15.321], [1.031, 5.094, 12.296], [4.187, 0.811, 6.114], [7.568, 8.087, 6.216], [6.368, 3.982, 8.292], [7.666, 4.291, 6.016], [4.878, 7.928, 15.003], [9.73, 7.758, 7.697], [2.675, 2.717, 15.21], [4.166, 2.169, 8.308], [8.558, 0.123, 12.279], [9.373, 4.705, 7.951], [8.924, 1.678, 11.78], [7.039, 4.112, 14.567], [1.604, 9.583, 17.425], [4.89, 8.663, 6.569], [0.062, -0.095, 17.495], [7.27, 8.15, 12.991], [6.967, 5.762, 10.119], [7.074, 7.974, 11.396], [7.333, 0.061, 11.039], [3.679, 10.112, 8.407], [10.27, 10.38, 7.424], [7.534, 0.209, 9.44], [9.988, 9.17, 8.438], [6.169, 7.696, 7.024], [6.127, 0.39, 8.589], [6.38, 7.266, 10.139], [3.933, 5.986, 10.975], [9.416, 6.224, 5.667], [9.2, 7.764, 6.162], [9.536, 3.59, 10.269], [2.45, 6.56, 10.669], [3.698, 6.791, 15.037], [1.013, 7.719, 13.158], [10.072, 7.876, 12.39], [8.571, 9.499, 9.115], [10.389, 3.931, 8.963], [4.814, 7.259, 10.554], [8.3, 1.622, 9.183], [6.905, 3.236, 10.754], [10.291, 6.998, 11.0], [4.14, 9.271, 14.347], [9.216, 4.729, 6.321], [3.746, 9.859, 6.787], [6.428, 7.874, 8.648], [5.076, 3.48, 6.159], [2.205, 9.547, 6.247], [0.645, 10.102, 6.091], [0.906, 2.618, 6.422], [0.977, 9.071, 9.058], [0.717, 1.18, 5.619], [4.617, 4.658, 10.278], [3.995, 2.358, 6.688], [5.842, 6.102, 6.726], [2.51, 2.918, 6.296], [4.596, 0.791, 9.07], [4.325, 0.745, 10.627], [0.59, 2.769, 8.042], [10.373, 3.712, 5.745], [9.718, 9.419, 11.876], [10.183, 8.895, 5.396], [7.366, 9.739, 13.312], [2.6, 3.887, 14.133], [1.344, 2.175, 15.881], [9.452, 4.412, 22.75], [1.344, 5.912, 15.649], [-0.151, 2.055, 17.206], [3.928, 2.887, 16.168], [0.703, 0.277, 23.043], [5.952, 8.185, 24.14], [2.448, 2.939, 24.142], [5.952, 9.659, 22.751], [7.713, 5.962, 20.906], [9.533, 1.535, 20.411], [5.952, 1.687, 22.557], [0.758, 0.572, 20.952], [4.187, 5.6, 20.79], [4.2, 1.642, 24.515], [0.702, 1.647, 24.515], [4.179, 0.52, 20.898], [5.92, 1.356, 20.299], [9.452, 2.941, 24.142], [2.453, 9.662, 22.756], [9.596, 6.938, 20.425], [5.949, 2.938, 24.142], [0.731, 8.121, 17.322], [0.702, 6.895, 24.516], [9.455, 8.19, 24.144], [4.893, 9.141, 18.174], [2.452, 1.69, 22.557], [3.793, 5.324, 17.529], [4.202, 0.275, 23.042], [4.2, 5.524, 23.035], [5.418, 1.904, 17.038], [5.955, 6.936, 22.553], [3.041, 8.3, 17.399], [7.698, 1.643, 24.513], [2.102, 5.846, 13.823], [0.714, 5.608, 20.938], [2.467, 1.404, 20.057], [7.703, 6.892, 24.509], [0.701, 5.529, 23.039], [5.852, 6.95, 20.376], [0.698, 4.089, 24.569], [0.701, 2.119, 19.094], [6.258, 3.326, 20.307], [5.961, 0.423, 18.465], [4.2, 4.084, 24.563], [7.728, 4.19, 19.191], [1.691, 6.031, 18.75], [9.458, 1.692, 22.558], [2.453, 8.188, 24.142], [5.511, 8.196, 16.444], [9.622, 3.531, 20.464], [6.383, 8.388, 19.203], [9.415, 5.523, 19.008], [7.7, 4.085, 24.564], [2.46, 3.624, 19.856], [9.454, 9.662, 22.755], [8.966, 8.399, 19.151], [7.741, 0.62, 20.875], [5.951, 4.409, 22.75], [2.34, 7.088, 20.475], [8.794, 2.052, 15.977], [4.203, 6.89, 24.509], [2.451, 6.939, 22.555], [9.462, 6.941, 22.556], [2.424, -0.091, 18.606], [7.701, 5.524, 23.038], [0.761, 8.142, 20.48], [2.449, 4.412, 22.754], [7.702, 0.274, 23.042], [4.204, 9.332, 24.567], [7.7, 9.334, 24.568], [0.704, 9.338, 24.572], [4.53, 4.268, 19.142], [6.257, 1.292, 15.228], [0.278, 4.003, 17.535], [6.374, 3.498, 17.734], [8.159, 9.766, 16.414], [5.47, 4.824, 13.633], [8.631, 2.247, 18.653], [1.762, 9.167, 11.021], [9.344, 8.586, 17.388], [3.875, 1.044, 12.491], [4.289, 2.237, 18.932], [3.996, 8.038, 19.836], [3.907, 5.699, 12.583], [8.787, 7.057, 16.565], [6.082, 7.516, 13.915], [7.986, 0.633, 15.164], [7.892, 5.547, 15.638], [1.918, 9.928, 15.823], [0.627, 4.228, 19.354], [3.136, 1.2, 14.322], [2.45, 6.506, 17.05], [9.238, 0.541, 13.775], [6.13, 5.593, 18.969]]}, "run_times": ["melt and quench of 2 cells with the learned potential PET-MAD, 64 runs (166 atoms): 2,967 to 5,848 s each on 4 vCPUs (AMD EPYC, Intel Xeon).", "r²SCAN relaxation, 120 runs (166 atoms): 178 to 1,209 s each on 16 vCPUs (AMD EPYC, Intel Xeon).", "HSE06 single point, 3 runs (166 atoms): 631 to 930 s each on 16 vCPUs (AMD EPYC, Intel Xeon)."]}